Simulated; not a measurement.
{"formula": "C2H9GeNO", "space_group": "Pnma", "property": "spin–orbit splittings at the band edges", "method": {"name": "r²SCAN with spin–orbit coupling", "program": "dft", "known_error": "In our tests on 11 semiconductors with no atom heavier than tellurium, r²SCAN's split-off energies were typically 5% under the measured ones (in Carrier and Wei, arXiv:cond-mat/0403409), while its gaps are usually too narrow, and its spin splittings have had only one test against measurement (Sakano et al., arXiv:1205.3005)."}, "notes": ["The bands, and so the gap, were made self-consistent with spin–orbit coupling, with no atom moved.", "The crystal has an inversion, which with time reversal keeps every level twofold, so no band's spins are split.", "Coordinates of k are in the reciprocal axes of the conventional cell.", "The remaining notes are on the crystal's structure and ground state.", "In a crystal of molecules, the gap in r²SCAN+rVV10 was typically 35 to 45% narrower than by G₀W₀ in our tests."], "structure": {"cell": {"a": 7.913, "b": 9.465, "c": 6.941}, "sites": [["N", "4c", 0.244, 0.25, 0.1089], ["H", "4c", 0.1302, 0.25, 0.5773], ["H", "8d", 0.0123, 0.6152, 0.1448], ["H", "8d", 0.0414, 0.6198, 0.661], ["H", "8d", 0.2013, 0.6202, 0.8411], ["H", "8d", 0.2379, 0.5309, 0.6204], ["Ge", "4c", 0.0725, 0.25, 0.7863], ["C", "8d", 0.1784, 0.6231, 0.686], ["O", "4c", 0.2796, 0.25, 0.9034]], "relaxed_in": "r²SCAN+rVV10", "starting_structure": "a measured one from the Crystallography Open Database"}, "values": {"r²SCAN_gap_without_the_coupling_eV": 3.91, "r²SCAN_gap_with_the_coupling_eV": 3.92, "valence_top_at": "zone-boundary point k = (0, 0.5, 0)", "conduction_bottom_at": "near k = (0, 0, 0.17)", "valence_spin_splitting_meV": 0, "valence_spin_splitting_coefficient_α_eV_Å": 0, "conduction_spin_splitting_meV": 0, "conduction_spin_splitting_coefficient_α_eV_Å": 0}, "ground_state": {"method": "r²SCAN+rVV10", "program": "dft", "energy_above_hull_meV_per_atom": 333, "magnetic_order": "none"}, "notes_on_the_results": {"notes": ["Without the coupling, neither edge is a threefold level that lies clear of the other bands, so no split-off energy is given.", "The remaining notes are on the crystal's structure and ground state.", "Its volume ends 7% smaller than in the measured structure from which it began. The calculation leaves out thermal and zero-point expansion."]}, "run_times": {"this_property": ["r²SCAN single point (56 atoms, 24 k-points): 17 s on 4 vCPUs (AMD EPYC).", "r²SCAN single point (56 atoms, 72 k-points): 11 s on 16 vCPUs (AMD EPYC).", "r²SCAN single point with band energies, 3 runs (56 atoms, 24 k-points): from 8 s (bands at 7 k-points) to 19 s (bands at 59 k-points) on 16 vCPUs (AMD EPYC), summing to 40 s.", "r²SCAN+SOC single point with band energies (56 atoms, 24 k-points, with a search for the band edges over many further k-points): 26 s on 16 vCPUs (AMD EPYC).", "Together these used 22 vCPU-minutes."]}}